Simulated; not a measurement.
{"formula": "LaNiB3O7", "space_group": "Cmme", "property": "dielectric response", "method": {"name": "r²SCAN+U (U = 2.4 eV on Ni) finite displacements for the vibrations and the Born charges, by forces and Berry phases, and HSE06 perturbation theory for the electronic permittivity, at 0 K, in its magnetic order", "program": "dft", "known_error": "In our tests of this method on magnetic insulators in which HSE06 gave a value, most of them with a U, the electronic permittivity was typically 5% from the measured one (12 crystals, whose mean errors reached 10%), and the static one typically 7% (15, many measured at room temperature, whose mean errors reached 21%)."}, "notes": ["Perturbation theory here doesn't take r²SCAN with spin, so the electronic permittivity is HSE06's, on the same structure.", "The indices and the reflectance, at normal incidence, hold well below the gap and above the vibrations, and the polarisability is by Clausius and Mossotti's relation. A single permittivity is a mean over directions, and the single index and the reflectance follow from the mean electronic permittivity. The principal indices are listed lowest first, and the birefringence is their spread.", "Tensors have x along a and y in the plane of a and b, and a Born tensor is that of the atom at its site's listed position, with a row for each direction of the field. An element's sites are numbered in the structure's order.", "The listed frequencies are harmonic, at Γ and transverse, with each degenerate set given once. Stability away from Γ wasn't calculated.", "The remaining notes are on the crystal's structure and ground state.", "In our tests on oxides of divalent Mn or Ni, the gap in r²SCAN with a U was mostly too narrow, by up to 1.8 eV.", "r²SCAN+U can choose the wrong magnetic order, or give one to a crystal that really has none."], "structure": {"cell": {"a": 8.032, "b": 11.842, "c": 4.605}, "sites": [["La", "4e", 0.25, 0.25, 0], ["Ni", "4c", 0, 0, 0], ["B", "4b", 0.25, 0, 0.5], ["B", "8m", 0, 0.135, 0.4598], ["O", "4g", 0, 0.25, 0.3258], ["O", "8m", 0, 0.1398, 0.7636], ["O", "16o", 0.1475, 0.0758, 0.3177]], "relaxed_in": "r²SCAN+U (U = 2.4 eV on Ni)", "starting_structure": "a calculated one from the Open Quantum Materials Database"}, "values": {"static_permittivity": 11.8, "electronic_permittivity": 3.53, "ionic_permittivity": 8.27, "refractive_index": 1.88, "principal_refractive_indices": [1.87, 1.873, 1.891], "birefringence": 0.021, "reflectance_below_the_gap": 0.093, "electronic_polarisability_Å3_per_formula_unit": 12.0, "static_permittivity_tensor": [[14.4, 0, 0], [0, 10.4, 0], [0, 0, 10.5]], "electronic_permittivity_tensor": [[3.5, 0, 0], [0, 3.51, 0], [0, 0, 3.58]], "born_charges_e": [{"site": "La", "mean": 4.23, "tensor": [[4.83, 0, -0.18], [0, 4.12, 0], [-0.13, 0, 3.73]]}, {"site": "Ni", "mean": 1.96, "tensor": [[1.45, 0, 0], [0, 1.96, 0.09], [0, 0.14, 2.47]]}, {"site": "B1", "mean": 2.61, "tensor": [[2.8, 0, 0], [0, 2.61, 0], [0, 0, 2.42]]}, {"site": "B2", "mean": 2.5, "tensor": [[2.14, 0, 0], [0, 2.46, 0.06], [0, 0.02, 2.89]]}, {"site": "O1", "mean": -2.1, "tensor": [[-1.84, 0, 0], [0, -2.59, 0], [0, 0, -1.88]]}, {"site": "O2", "mean": -1.98, "tensor": [[-1.68, 0, 0], [0, -1.7, -0.02], [0, -0.08, -2.57]]}, {"site": "O3", "mean": -1.93, "tensor": [[-2.04, 0.37, -0.11], [0.37, -1.91, 0.15], [-0.13, 0.23, -1.85]]}], "infrared_active_frequencies_cm-1": [84, 129, 145, 169, 175, 219, 230, 240, 292, 305, 326, 348, 377, 423, 431, 517, 536, 539, 634, 636, 701, 733, 753, 780, 807, 829, 922, 938, 968, 1035, 1091, 1169], "permittivity_that_each_adds": [1.25, 0.99, 0.7, 1.28, 0.07, 0.01, 0.88, 0.01, 0.12, 0.0, 0.83, 0.0, 0.05, 0.03, 0.0, 0.01, 0.01, 0.0, 0.07, 0.14, 0.37, 0.0, 0.61, 0.02, 0.0, 0.37, 0.01, 0.0, 0.04, 0.01, 0.0, 0.37], "other_optical_frequencies_cm-1": [105, 200, 206, 245, 300, 306, 315, 331, 334, 369, 385, 414, 446, 478, 488, 556, 562, 567, 606, 614, 645, 667, 714, 740, 771, 786, 793, 799, 823, 856, 954, 976, 996, 1004, 1084, 1094, 1128], "highest_polar_longitudinal_frequency_cm-1": 1349}, "ground_state": {"method": "r²SCAN+U", "program": "dft", "energy_above_hull_meV_per_atom": 0, "magnetic_order": "antiferromagnetic"}, "notes_on_the_results": {"notes": ["Of the 8.27 that the ions add to the mean permittivity, 1.28 comes from the vibration at 169 cm⁻¹ (kinetic energy 59% La and 26% O), 1.25 from that at 84 cm⁻¹ (91% La) and 0.99 from that at 129 cm⁻¹ (67% La, 17% Ni and 13% O). The polar vibrations' mean frequency, weighted by what each adds and taken over inverse squares, is 154 cm⁻¹.", "The lowest optical vibration's kinetic energy is 91% La, and the highest one's 78% B and 22% O.", "The structure's symmetry forbids piezoelectricity.", "For comparison, the crystal was relaxed again and calculated wholly in PBEsol, with a U of 6.2 eV on Ni. Its volume there is 0.8% smaller. Its gap on the k-mesh is then 3.82 eV. That gives a mean electronic permittivity of 3.93 and a static one of 12.4, with the lowest vibration at 82 cm⁻¹. That relaxation, and any run in PBEsol with phonons or Berry phases, count in this record's times, but not in its values."]}, "run_times": {"this_property": ["r²SCAN+U finite-difference Γ-point phonons with their ground state (24 atoms, 54 k-points, spin-polarised): 6.3 min on 16 vCPUs (AMD EPYC).", "r²SCAN+U single point with Berry-phase polarisation, 24 runs (24 atoms, 80 k-points, spin-polarised): 10 to 23 s each on 16 vCPUs, summing to 7.0 min.", "HSE06 single point (24 atoms, 12 k-points, spin-polarised): 23 s on 16 vCPUs (AMD EPYC).", "HSE06 DFPT permittivity and Born charges with their ground state (24 atoms, 12 k-points, further k-points of its own for the field's response, spin-polarised): 4.2 min on 16 vCPUs (AMD EPYC).", "PBEsol+U single point (24 atoms, 54 k-points, spin-polarised): 19 s on 4 vCPUs (AMD EPYC).", "PBEsol+U single point (24 atoms, 192 k-points, spin-polarised): 15 s on 16 vCPUs (AMD EPYC).", "PBEsol+U relaxation (24 atoms, 54 k-points, spin-polarised, 7 steps): 14 s on 16 vCPUs (AMD EPYC).", "PBEsol+U single point with band energies, 3 runs (24 atoms, 192 k-points, spin-polarised): from 18 s (bands at 32 k-points) to 27 s (bands at 98 k-points) on 16 vCPUs (AMD EPYC), summing to 64 s.", "PBEsol+U DFPT Γ-point phonons, permittivity and Born charges with their ground state (24 atoms, 54 k-points, further k-points of its own for the field's response, spin-polarised): 1.7 min on 16 vCPUs (AMD EPYC).", "Together these used 5.7 vCPU-hours."]}}